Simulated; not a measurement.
{"formula": "BaCr(PO4)2", "space_group": "P-3", "property": "band gap", "method": {"name": "HSE06, without phonons or spin–orbit coupling", "program": "dft", "known_error": "In our tests on 44 magnetic insulators of 3d metals, HSE06 missed the measured gap, mostly an edge of absorption, by 0.7 eV on average, and was usually too wide."}, "notes": ["The least direct gap is taken within one spin.", "HSE06's band edges were sought on its k-mesh, at points where the ground state's bands lie at or near their edges, and where its own levels pointed to a narrower gap. So a place that symmetry doesn't fix is usually taken from those bands, and is only rough.", "HSE06 can hold up moments and open a false gap in a compound that is really a metal, as many with one d electron or a mixed valence are.", "Coordinates of k are in the reciprocal axes of the conventional cell.", "The remaining notes are on the crystal's structure and ground state.", "r²SCAN+U can choose the wrong magnetic order, or give one to a crystal that really has none."], "caution": "The crystal's structure or ground state is in some doubt; see the notes after the results.", "structure": {"cell": {"a": 4.84, "c": 7.595}, "sites": [["Ba", "1a", 0, 0, 0], ["Cr", "1b", 0, 0, 0.5], ["P", "2d", "1/3", "2/3", 0.2868], ["O", "2d", "1/3", "2/3", 0.087], ["O", "6g", 0.0607, 0.3406, 0.3506]], "relaxed_in": "r²SCAN+U (U = 1 eV on Cr)", "starting_structure": "a calculated one from the Alexandria database"}, "values": {"band_gap_eV": 2.0, "gap_type": "indirect", "valence_top_at": "near k = (0.25, 0.25, 0)", "conduction_bottom_at": "Γ", "least_direct_gap_eV": 2.15, "least_direct_gap_at": "A", "sizes_of_the_largest_moments_within_atomic_spheres_μB": {"Cr": 1.72}}, "ground_state": {"method": "r²SCAN+U", "program": "dft", "energy_above_hull_meV_per_atom": 16, "band_gap_eV": 0.4, "magnetic_order": "ferromagnetic", "kind_of_order_is_decided_in_this_method": false}, "notes_on_the_results": {"notes": ["Both edges belong to the majority spin.", "The remaining notes are on the crystal's structure and ground state.", "Another structure of this formula, one from OQMD in space group C2/m, lies 9 meV per atom below the crystal.", "The magnetic order is undecided, since the lowest states are too close to rank with confidence."]}, "run_times": {"this_property": ["HSE06 single point with band energies (12 atoms, 48 k-points, bands at 4 k-points, spin-polarised): 24 s on 16 vCPUs (AMD EPYC)."]}}